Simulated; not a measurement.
{"material": "amorphous Sc₂O₃ on Si₃Ge", "family": "amorphous insulators on silicon, germanium and other cubic channels", "design": {"channel": "Si3Ge", "host": "Sc", "guest": null, "share": 0.4, "nitrogen": 0}, "what": "one periodic stack of amorphous Sc₂O₃ and Si₃Ge(001), with two interfaces", "formula": "Sc48Ge24O88Si64", "method": "A stack is periodic, with two abrupt interfaces on Si₃Ge(001), and has no native oxide, interlayer, hydrogen or fixed charge. The insulator has just enough extra anions to take the electrons of the faces' cut bonds. The channel is an unstrained, ordered cell of eight atoms, and not a random alloy. The insulator was melted and quenched between the faces by the learned potential PET-MAD, with every mass set to 25 u, under restraints that keep the channel whole, its back bonds free of anions, the anions apart and the film unpolarised. Then r²SCAN relaxed it for up to about eight steps at one k-point, with the channel's inner planes held, and lined up the two sides by the potentials at their atoms. The insulator's edges are medians over 6 cells of the glass alone, which PET-MAD quenched and r²SCAN relaxed. They are from PBE0 with 1/ε∞ of exact exchange, in one snapshot of PET-MAD's zero-point and 300 K vibrations. The channel's edges are HSE06's at r²SCAN's lattice, with the valence edge raised as spin–orbit coupling raises r²SCAN's. The code is our DFT code, but for the channel's lattice and spin–orbit shift and the glass's ε∞, which are VASP's.", "check_against_measurements": {"summary": "This method failed its check, against internal photoemission from one group on 12 channels and photoemission from seven groups on silicon. Between channels, a change in the insulator's conduction edge over the channel's valence edge was 0.68 eV off (root mean square), where 0.5 was allowed and predicting no change gives 0.70. A change of insulator was 0.69 eV off for electrons, against 0.64, and 0.87 for holes, against 0.92. Without silica, both were about twice as far off as predicting no change. Against internal photoemission, the conduction edges of insulators other than silica lay 0.5 eV too low on silicon, on average, and 0.5 eV too high on germanium. Barriers for holes were 0.7 eV too high on average, and Al₂O₃'s and HfO₂'s on silicon 0.9 to 2.3 eV too high. Nine of the alloy channels weren't compared, SiGe among them. The channel's gap, which the barrier for electrons subtracts, is unchecked, as are the density, the permittivity and the bonds.", "properties": {}}, "caveats": ["The potential feels no long-range field, and it sets where the ions near the interface end up, and so the interface's dipole. Melting eight pairs again in r²SCAN moved their mean barriers by up to 0.7 eV, and the standard errors leave that out.", "A stack has a gap if r²SCAN gives it over 0.3 eV at its one k-point. The others are averaged in, and the mean is unsound if they are the majority.", "By our own rule, a cell is partly crystallised if its cations' strongest Bragg peak is over half a perfect crystal's. Glassy ones have 0.15 to 0.4 of it, and some lie between.", "The hybrid's gaps of these glasses can miss those of real films by about 2 eV either way. Silica's is 9.9 eV against a measured 8.9 (Afanas'ev and Stesmans, 2000)."], "against_photoemission": "This very pair wasn't compared. In the check's Sc₂O₃ on Si, the insulator's conduction edge over the channel's valence edge is 0.33 eV below one group's measured value, and the barrier for holes is 0.51 eV above what follows from that group's gap of the insulator. This design may miss by another amount.", "this_stack": {"electron_barrier_ev": 2.127, "hole_barrier_ev": 2.734, "r2scan_gap_at_one_k_point_ev": 0.491}, "mean_of_all_stacks": {"electron_barrier_ev": 1.84, "hole_barrier_ev": 3.022, "percent_with_a_gap": 90.0}, "partly_crystallised": false, "strongest_bragg_peak_of_the_cations": 0.273, "mean_atom_of_the_channel_faces": {"bonds_to_insulator_anions": 1.938, "bonds_to_insulator_cations": 0.0, "bonds_along_the_face": 0.0, "share_with_under_four_bonds": 0.062}, "largest_force_left_ev_angstrom": 0.245, "quench_ps": 13.8, "structure_from_learned_potential": {"lattice_angstrom": [[10.99, 0.0, 0.0], [0.0, 10.99, 0.0], [0.0, 0.0, 31.772]], "sites_fractional": [["Si", 0.0188, 0.0134, 0.4397], ["Si", 0.2259, 0.2242, 0.4377], ["Si", 0.965, 0.4998, 0.4376], ["Si", 0.2525, 0.7676, 0.4349], ["Si", 0.4599, 0.9708, 0.4381], ["Si", 0.7733, 0.2704, 0.4276], ["Si", 0.5148, 0.5164, 0.432], ["Si", 0.7208, 0.7229, 0.4368], ["Ge", 0.12, 0.3803, 0.3973], ["Si", 0.3698, 0.1231, 0.393], ["Ge", 0.118, 0.8765, 0.3907], ["Si", 0.37, 0.6282, 0.3923], ["Ge", 0.6195, 0.3727, 0.3886], ["Si", 0.8825, 0.1205, 0.3919], ["Ge", 0.6163, 0.8736, 0.3954], ["Si", 0.8678, 0.6328, 0.3902], ["Si", 0.0019, 0.251, 0.3482], ["Ge", 0.2484, 0.0002, 0.3462], ["Si", 0.997, 0.7499, 0.3468], ["Ge", 0.2482, 0.4992, 0.3487], ["Si", 0.4948, 0.2443, 0.3472], ["Ge", 0.7486, 0.9983, 0.349], ["Si", 0.4965, 0.7494, 0.3476], ["Ge", 0.7504, 0.5007, 0.3454], ["Si", 0.1236, 0.1264, 0.3027], ["Si", 0.3764, 0.3736, 0.3027], ["Si", 0.1236, 0.6264, 0.3027], ["Si", 0.3764, 0.8736, 0.3027], ["Si", 0.6236, 0.1264, 0.3027], ["Si", 0.8764, 0.3736, 0.3027], ["Si", 0.6236, 0.6264, 0.3027], ["Si", 0.8764, 0.8736, 0.3027], ["Si", 0.9986, 0.0014, 0.2604], ["Si", 0.2514, 0.2486, 0.2604], ["Si", 0.9986, 0.5014, 0.2604], ["Si", 0.2514, 0.7486, 0.2604], ["Si", 0.4986, 0.0014, 0.2604], ["Si", 0.7514, 0.2486, 0.2604], ["Si", 0.4986, 0.5014, 0.2604], ["Si", 0.7514, 0.7486, 0.2604], ["Ge", 0.1236, 0.3736, 0.2171], ["Si", 0.3764, 0.1264, 0.2171], ["Ge", 0.1236, 0.8736, 0.2171], ["Si", 0.3764, 0.6264, 0.2171], ["Ge", 0.6236, 0.3736, 0.2171], ["Si", 0.8764, 0.1264, 0.2171], ["Ge", 0.6236, 0.8736, 0.2171], ["Si", 0.8764, 0.6264, 0.2171], ["Si", 0.9986, 0.2486, 0.1729], ["Ge", 0.2514, 0.0014, 0.1729], ["Si", 0.9986, 0.7486, 0.1729], ["Ge", 0.2514, 0.5014, 0.1729], ["Si", 0.4986, 0.2486, 0.1729], ["Ge", 0.7514, 0.0014, 0.1729], ["Si", 0.4986, 0.7486, 0.1729], ["Ge", 0.7514, 0.5014, 0.1729], ["Si", 0.1236, 0.1264, 0.1297], ["Si", 0.3764, 0.3736, 0.1297], ["Si", 0.1236, 0.6264, 0.1297], ["Si", 0.3764, 0.8736, 0.1297], ["Si", 0.6236, 0.1264, 0.1297], ["Si", 0.8764, 0.3736, 0.1297], ["Si", 0.6236, 0.6264, 0.1297], ["Si", 0.8764, 0.8736, 0.1297], ["Si", 0.9997, 1.0, 0.0865], ["Si", 0.2562, 0.2458, 0.0896], ["Si", 0.9988, 0.503, 0.0876], ["Si", 0.2539, 0.7487, 0.0846], ["Si", 0.5006, 0.0012, 0.0857], ["Si", 0.7513, 0.2498, 0.085], ["Si", 0.5047, 0.4998, 0.0859], ["Si", 0.749, 0.7524, 0.0877], ["Ge", 0.1312, 0.3728, 0.0491], ["Si", 0.3799, 0.1317, 0.0439], ["Ge", 0.1135, 0.8639, 0.0417], ["Si", 0.397, 0.6364, 0.0416], ["Ge", 0.6268, 0.3731, 0.0395], ["Si", 0.8896, 0.1368, 0.0422], ["Ge", 0.6344, 0.8836, 0.0414], ["Si", 0.8682, 0.6237, 0.046], ["Si", 0.0319, 0.2485, 0.9991], ["Ge", 0.2249, 0.0237, 0.0045], ["Si", 0.9665, 0.7523, 0.9969], ["Ge", 0.2822, 0.4789, 0.0074], ["Si", 0.4849, 0.2621, 0.9949], ["Ge", 0.7874, 0.9948, 0.9954], ["Si", 0.5462, 0.74, 0.9944], ["Ge", 0.7545, 0.5085, 0.9924], ["Sc", 0.2173, 0.5914, 0.7667], ["Sc", 0.5204, 0.4532, 0.7646], ["O", 0.2929, 0.744, 0.89], ["O", 0.7552, 0.1244, 0.7301], ["O", 0.929, 0.8167, 0.5518], ["O", 0.3718, 0.1532, 0.7143], ["Sc", 0.3141, 0.6385, 0.5849], ["Sc", 0.8281, 0.1029, 0.6613], ["O", 0.6049, 0.3717, 0.8165], ["O", 0.6501, 0.6416, 0.9822], ["O", 0.6822, 0.4701, 0.6523], ["O", 0.2527, 0.711, 0.7228], ["O", 0.9082, 0.4754, 0.7087], ["O", 0.0151, 0.2884, 0.5236], ["Sc", 0.1428, 0.8144, 0.6889], ["O", 0.0036, 0.6642, 0.9593], ["Sc", 0.3982, 0.9412, 0.5483], ["Sc", 0.3137, 0.5703, 0.9086], ["O", 0.8735, 0.5463, 0.8021], ["O", 0.1549, 0.5148, 0.8808], ["O", 0.3575, 0.5041, 0.7955], ["Sc", 0.7723, 0.6994, 0.8153], ["Sc", 0.5572, 0.1458, 0.6003], ["O", 0.0508, 0.004, 0.8474], ["O", 0.5145, 0.8092, 0.9503], ["O", 0.1758, 0.5078, 0.6374], ["O", 0.1027, 0.4788, 0.8017], ["O", 0.9206, 0.505, 0.8836], ["O", 0.1471, 0.6862, 0.5639], ["O", 0.7638, 0.5037, 0.537], ["O", 0.4299, 0.2579, 0.6321], ["O", 0.9941, 0.342, 0.9629], ["O", 0.7646, 0.0568, 0.945], ["O", 0.9395, 0.771, 0.8322], ["Sc", 0.8681, 0.9615, 0.8479], ["O", 0.3732, 0.4025, 0.8797], ["Sc", 0.2799, 0.3702, 0.6109], ["O", 0.1221, 0.1204, 0.4513], ["O", 0.9448, 0.2315, 0.6515], ["O", 0.7075, 0.829, 0.7734], ["Sc", 0.1351, 0.1443, 0.5277], ["O", 0.4645, 0.448, 0.4728], ["Sc", 0.6106, 0.1406, 0.5078], ["O", 0.4052, 0.4408, 0.7127], ["Sc", 0.3712, 0.8872, 0.9146], ["O", 0.6685, 0.0489, 0.5547], ["O", 0.4195, 0.7875, 0.5775], ["Sc", 0.5715, 0.7742, 0.7275], ["Sc", 0.0457, 0.6147, 0.6096], ["O", 0.7723, 0.7588, 0.4823], ["O", 0.1678, 0.4693, 0.721], ["O", 0.8175, 0.9633, 0.6188], ["O", 0.2709, 0.9522, 0.6816], ["O", 0.5053, 0.2374, 0.5444], ["Sc", 0.5175, 0.3934, 0.665], ["O", 0.2273, 0.9672, 0.5351], ["O", 0.7399, 0.2308, 0.4764], ["Sc", 0.7548, 0.565, 0.6995], ["Sc", 0.6067, 0.7243, 0.8955], ["Sc", 0.3045, 0.126, 0.6543], ["O", 0.6204, 0.6146, 0.4448], ["O", 0.8828, 0.8665, 0.9816], ["Sc", 0.9253, 0.137, 0.7503], ["O", 0.4221, 0.019, 0.6079], ["O", 0.1949, 0.2285, 0.5812], ["Sc", 0.8457, 0.7905, 0.6327], ["Sc", 0.2078, 0.0816, 0.8311], ["O", 0.545, 0.0742, 0.7766], ["Sc", 0.0443, 0.3825, 0.6735], ["Sc", 0.2438, 0.3008, 0.7322], ["Sc", 0.3874, 0.3579, 0.5174], ["O", 0.1769, 0.7184, 0.8128], ["O", 0.0181, 0.7965, 0.7403], ["Sc", 0.6692, 0.1661, 0.9092], ["O", 0.6782, 0.5856, 0.8554], ["Sc", 0.5759, 0.1296, 0.7115], ["O", 0.7297, 0.8361, 0.8586], ["Sc", 0.8585, 0.8755, 0.7328], ["Sc", 0.0353, 0.5001, 0.9332], ["Sc", 0.5478, 0.4419, 0.8758], ["Sc", 0.7956, 0.4301, 0.8466], ["Sc", 0.6715, 0.2166, 0.7899], ["O", 0.8091, 0.2917, 0.5707], ["O", 0.3127, 0.4677, 0.557], ["O", 0.0511, 0.2663, 0.7372], ["O", 0.4998, 0.8323, 0.8613], ["Sc", 0.1031, 0.831, 0.5245], ["O", 0.5393, 0.1983, 0.9536], ["O", 0.94, 0.0085, 0.701], ["O", 0.6323, 0.5899, 0.746], ["O", 0.3609, 0.8645, 0.4488], ["Sc", 0.7881, 0.459, 0.5986], ["O", 0.9059, 0.9829, 0.7855], ["Sc", 0.2519, 0.4011, 0.8343], ["O", 0.4927, 0.0146, 0.4863], ["O", 0.4772, 0.7065, 0.6805], ["Sc", 0.0294, 0.602, 0.842], ["O", 0.9965, 0.0817, 0.5666], ["O", 0.4126, 0.5047, 0.6305], ["O", 0.2867, 0.9636, 0.9596], ["O", 0.9698, 0.4392, 0.613], ["O", 0.4978, 0.5856, 0.9101], ["O", 0.265, 0.7328, 0.6404], ["O", 0.5913, 0.3045, 0.735], ["O", 0.2158, 0.5309, 0.9605], ["Sc", 0.3739, 0.9789, 0.7409], ["O", 0.8506, 0.2881, 0.7946], ["Sc", 0.8523, 0.6574, 0.5258], ["Sc", 0.0667, 0.8619, 0.7966], ["O", 0.7048, 0.0835, 0.8474], ["Sc", 0.856, 0.9828, 0.5562], ["O", 0.7625, 0.7541, 0.6903], ["O", 0.8483, 0.6394, 0.5979], ["O", 0.3834, 0.3665, 0.9846], ["O", 0.2042, 0.2732, 0.6683], ["O", 0.8687, 0.3806, 0.4422], ["Sc", 0.5977, 0.9312, 0.8158], ["Sc", 0.41, 0.8459, 0.6466], ["Sc", 0.8568, 0.3606, 0.5117], ["O", 0.0107, 0.7511, 0.6504], ["O", 0.4549, 0.8379, 0.7776], ["O", 0.5172, 0.9419, 0.6994], ["O", 0.9577, 0.5445, 0.4865], ["O", 0.3258, 0.9862, 0.8624], ["O", 0.2305, 0.9576, 0.7847], ["O", 0.122, 0.1394, 0.9844], ["O", 0.2717, 0.2498, 0.4859], ["Sc", 0.9654, 0.416, 0.765], ["O", 0.242, 0.2444, 0.802], ["O", 0.9883, 0.9631, 0.4862], ["Sc", 0.3319, 0.8215, 0.8287], ["Sc", 0.984, 0.257, 0.5885], ["Sc", 0.3156, 0.584, 0.6789], ["O", 0.1765, 0.7379, 0.4767], ["O", 0.6499, 0.1629, 0.6531], ["O", 0.6954, 0.3371, 0.8935]]}, "structure_after_r2scan": {"lattice_angstrom": [[10.99, 0.0, 0.0], [0.0, 10.99, 0.0], [0.0, 0.0, 31.772]], "sites_fractional": [["Si", 0.0043, 0.0241, 0.4364], ["Si", 0.224, 0.2205, 0.4341], ["Si", 0.9663, 0.4957, 0.4335], ["Si", 0.2551, 0.7675, 0.4309], ["Si", 0.4611, 0.9721, 0.4347], ["Si", 0.7687, 0.2733, 0.4238], ["Si", 0.5119, 0.5169, 0.4299], ["Si", 0.7193, 0.7209, 0.4344], ["Ge", 0.1214, 0.3794, 0.3957], ["Si", 0.3698, 0.1237, 0.3911], ["Ge", 0.1096, 0.8769, 0.3915], ["Si", 0.3703, 0.6282, 0.3901], ["Ge", 0.6148, 0.3747, 0.3867], ["Si", 0.8772, 0.1262, 0.388], ["Ge", 0.6174, 0.8735, 0.394], ["Si", 0.8675, 0.6323, 0.3888], ["Si", 0.0028, 0.2529, 0.3465], ["Ge", 0.2451, 0.9981, 0.346], ["Si", 0.9959, 0.7495, 0.3458], ["Ge", 0.2486, 0.4988, 0.3472], ["Si", 0.4938, 0.2437, 0.3456], ["Ge", 0.7473, 0.9975, 0.3472], ["Si", 0.4973, 0.7495, 0.3464], ["Ge", 0.7504, 0.5007, 0.3444], ["Si", 0.1236, 0.1264, 0.3027], ["Si", 0.3764, 0.3736, 0.3027], ["Si", 0.1236, 0.6264, 0.3027], ["Si", 0.3764, 0.8736, 0.3027], ["Si", 0.6236, 0.1264, 0.3027], ["Si", 0.8764, 0.3736, 0.3027], ["Si", 0.6236, 0.6264, 0.3027], ["Si", 0.8764, 0.8736, 0.3027], ["Si", 0.9986, 0.0014, 0.2604], ["Si", 0.2514, 0.2486, 0.2604], ["Si", 0.9986, 0.5014, 0.2604], ["Si", 0.2514, 0.7486, 0.2604], ["Si", 0.4986, 0.0014, 0.2604], ["Si", 0.7514, 0.2486, 0.2604], ["Si", 0.4986, 0.5014, 0.2604], ["Si", 0.7514, 0.7486, 0.2604], ["Ge", 0.1236, 0.3736, 0.2171], ["Si", 0.3764, 0.1264, 0.2171], ["Ge", 0.1236, 0.8736, 0.2171], ["Si", 0.3764, 0.6264, 0.2171], ["Ge", 0.6236, 0.3736, 0.2171], ["Si", 0.8764, 0.1264, 0.2171], ["Ge", 0.6236, 0.8736, 0.2171], ["Si", 0.8764, 0.6264, 0.2171], ["Si", 0.9986, 0.2486, 0.1729], ["Ge", 0.2514, 0.0014, 0.1729], ["Si", 0.9986, 0.7486, 0.1729], ["Ge", 0.2514, 0.5014, 0.1729], ["Si", 0.4986, 0.2486, 0.1729], ["Ge", 0.7514, 0.0014, 0.1729], ["Si", 0.4986, 0.7486, 0.1729], ["Ge", 0.7514, 0.5014, 0.1729], ["Si", 0.1236, 0.1264, 0.1297], ["Si", 0.3764, 0.3736, 0.1297], ["Si", 0.1236, 0.6264, 0.1297], ["Si", 0.3764, 0.8736, 0.1297], ["Si", 0.6236, 0.1264, 0.1297], ["Si", 0.8764, 0.3736, 0.1297], ["Si", 0.6236, 0.6264, 0.1297], ["Si", 0.8764, 0.8736, 0.1297], ["Si", 0.0027, 0.9964, 0.0863], ["Si", 0.2559, 0.2452, 0.0891], ["Si", 0.0038, 0.4974, 0.0887], ["Si", 0.2529, 0.7487, 0.0847], ["Si", 0.5001, 0.0002, 0.0855], ["Si", 0.7563, 0.2433, 0.0861], ["Si", 0.5026, 0.5015, 0.0862], ["Si", 0.7462, 0.7545, 0.0881], ["Ge", 0.1288, 0.3675, 0.0473], ["Si", 0.3751, 0.126, 0.0431], ["Ge", 0.1161, 0.8623, 0.0398], ["Si", 0.3904, 0.6325, 0.0409], ["Ge", 0.6153, 0.3511, 0.0422], ["Si", 0.8919, 0.1312, 0.042], ["Ge", 0.6293, 0.8796, 0.04], ["Si", 0.8841, 0.6321, 0.0496], ["Si", 0.0302, 0.242, 0.9975], ["Ge", 0.2252, 0.0202, 0.0019], ["Si", 0.9706, 0.749, 0.9958], ["Ge", 0.2795, 0.4741, 0.0072], ["Si", 0.4737, 0.2538, 0.9936], ["Ge", 0.7901, 0.985, 0.9986], ["Si", 0.5395, 0.7308, 0.9954], ["Ge", 0.727, 0.523, 0.0183], ["Sc", 0.2165, 0.566, 0.7623], ["Sc", 0.5134, 0.449, 0.7588], ["O", 0.2876, 0.718, 0.8882], ["O", 0.7065, 0.1457, 0.7534], ["O", 0.9549, 0.809, 0.5383], ["O", 0.3815, 0.156, 0.7173], ["Sc", 0.3307, 0.6303, 0.5782], ["Sc", 0.8357, 0.0837, 0.644], ["O", 0.5649, 0.3449, 0.8079], ["O", 0.6445, 0.6259, 0.9857], ["O", 0.6816, 0.4886, 0.645], ["O", 0.2298, 0.6879, 0.7168], ["O", 0.9001, 0.4528, 0.7072], ["O", 0.0096, 0.2807, 0.5175], ["Sc", 0.1466, 0.8119, 0.683], ["O", 0.9981, 0.6552, 0.9587], ["Sc", 0.4021, 0.95, 0.5432], ["Sc", 0.3151, 0.5448, 0.9078], ["O", 0.8731, 0.5292, 0.7992], ["O", 0.1534, 0.4997, 0.8794], ["O", 0.3513, 0.4864, 0.7939], ["Sc", 0.756, 0.6694, 0.8082], ["Sc", 0.5616, 0.1468, 0.5972], ["O", 0.0482, 0.9717, 0.846], ["O", 0.5147, 0.7846, 0.9485], ["O", 0.1771, 0.4939, 0.64], ["O", 0.0999, 0.468, 0.8018], ["O", 0.9199, 0.4991, 0.8827], ["O", 0.1577, 0.665, 0.5611], ["O", 0.7677, 0.5034, 0.5323], ["O", 0.4369, 0.2604, 0.6308], ["O", 0.9858, 0.3349, 0.9613], ["O", 0.764, 0.0485, 0.9486], ["O", 0.9323, 0.7552, 0.8218], ["Sc", 0.8681, 0.9232, 0.8449], ["O", 0.3665, 0.379, 0.8777], ["Sc", 0.2788, 0.3647, 0.6089], ["O", 0.1206, 0.1167, 0.4466], ["O", 0.953, 0.2174, 0.645], ["O", 0.7027, 0.8244, 0.7736], ["Sc", 0.1288, 0.1387, 0.5229], ["O", 0.46, 0.446, 0.47], ["Sc", 0.6152, 0.1361, 0.5053], ["O", 0.4027, 0.4673, 0.7079], ["Sc", 0.3659, 0.8601, 0.9145], ["O", 0.6759, 0.05, 0.5526], ["O", 0.4166, 0.7922, 0.5697], ["Sc", 0.5694, 0.7783, 0.7263], ["Sc", 0.0559, 0.6054, 0.6087], ["O", 0.7708, 0.7583, 0.4799], ["O", 0.1445, 0.4292, 0.7259], ["O", 0.8247, 0.9294, 0.6093], ["O", 0.2747, 0.9488, 0.6736], ["O", 0.5031, 0.2283, 0.5409], ["Sc", 0.5188, 0.4076, 0.6602], ["O", 0.2294, 0.9671, 0.5305], ["O", 0.7338, 0.2338, 0.4724], ["Sc", 0.7424, 0.5357, 0.7021], ["Sc", 0.6057, 0.6947, 0.8938], ["Sc", 0.3196, 0.123, 0.6568], ["O", 0.6172, 0.6146, 0.4431], ["O", 0.8799, 0.8571, 0.9807], ["Sc", 0.8865, 0.1347, 0.7548], ["O", 0.4289, 0.0204, 0.6044], ["O", 0.1887, 0.2359, 0.5752], ["Sc", 0.84, 0.7674, 0.6333], ["Sc", 0.2013, 0.0605, 0.8343], ["O", 0.5131, 0.0611, 0.7958], ["Sc", 0.0382, 0.3657, 0.6711], ["Sc", 0.2136, 0.2628, 0.7346], ["Sc", 0.3846, 0.3499, 0.514], ["O", 0.1722, 0.7035, 0.807], ["O", 0.0219, 0.8284, 0.7308], ["Sc", 0.6639, 0.1386, 0.9112], ["O", 0.6715, 0.5528, 0.8501], ["Sc", 0.5878, 0.1506, 0.7083], ["O", 0.7265, 0.7971, 0.8571], ["Sc", 0.8455, 0.8674, 0.7321], ["Sc", 0.0378, 0.4917, 0.9322], ["Sc", 0.5401, 0.4157, 0.8681], ["Sc", 0.8065, 0.413, 0.8455], ["Sc", 0.6499, 0.1857, 0.8107], ["O", 0.8077, 0.2928, 0.5677], ["O", 0.3139, 0.4576, 0.5541], ["O", 0.0297, 0.233, 0.7356], ["O", 0.4938, 0.8036, 0.862], ["Sc", 0.1297, 0.8085, 0.525], ["O", 0.5363, 0.1942, 0.9529], ["O", 0.8561, 0.0201, 0.7009], ["O", 0.6328, 0.5912, 0.7516], ["O", 0.3606, 0.8672, 0.4442], ["Sc", 0.7921, 0.4631, 0.5941], ["O", 0.8995, 0.9749, 0.7843], ["Sc", 0.2448, 0.3838, 0.8329], ["O", 0.4955, 0.0116, 0.4835], ["O", 0.4731, 0.7249, 0.6765], ["Sc", 0.0292, 0.5938, 0.8394], ["O", 0.9928, 0.0778, 0.5651], ["O", 0.4135, 0.5153, 0.6229], ["O", 0.2916, 0.9544, 0.9583], ["O", 0.9715, 0.4342, 0.6111], ["O", 0.4994, 0.556, 0.9072], ["O", 0.2634, 0.7313, 0.6324], ["O", 0.6046, 0.347, 0.7133], ["O", 0.212, 0.5217, 0.9596], ["Sc", 0.3986, 0.9915, 0.7524], ["O", 0.8575, 0.2791, 0.8011], ["Sc", 0.8628, 0.6542, 0.5202], ["Sc", 0.0686, 0.8538, 0.7903], ["O", 0.7015, 0.0439, 0.8535], ["Sc", 0.8687, 0.9686, 0.5451], ["O", 0.7618, 0.7318, 0.6921], ["O", 0.8643, 0.639, 0.5905], ["O", 0.3841, 0.3666, 0.9825], ["O", 0.2016, 0.2524, 0.6679], ["O", 0.8662, 0.3811, 0.438], ["Sc", 0.5921, 0.904, 0.8205], ["Sc", 0.4014, 0.8491, 0.638], ["Sc", 0.8514, 0.3561, 0.5079], ["O", 0.0119, 0.7441, 0.6471], ["O", 0.4532, 0.8219, 0.7779], ["O", 0.5348, 0.959, 0.7091], ["O", 0.9657, 0.5408, 0.4821], ["O", 0.3188, 0.959, 0.8638], ["O", 0.2336, 0.9481, 0.7856], ["O", 0.1227, 0.1365, 0.9807], ["O", 0.2702, 0.2424, 0.4824], ["Sc", 0.9695, 0.3988, 0.7637], ["O", 0.2235, 0.2237, 0.8022], ["O", 0.954, 0.9988, 0.483], ["Sc", 0.3252, 0.7999, 0.8282], ["Sc", 0.9884, 0.2582, 0.5833], ["Sc", 0.324, 0.5956, 0.6725], ["O", 0.1894, 0.7273, 0.4737], ["O", 0.6625, 0.1467, 0.6497], ["O", 0.6839, 0.2933, 0.8779]]}, "definitions": "The barrier for holes is the channel's valence edge less the insulator's, and that for electrons is the insulator's conduction edge less the channel's. By our own rule, the glass's valence edge passes over one filled level for every 20 anions, which in oxides usually puts it 0.2 to 0.7 eV under the highest, and with nitrogen can put it further. Its conduction edge passes over up to as many empty levels that are spread over fewer than ten atoms.", "run_times": ["r²SCAN and HSE06 on the channel's crystal in our DFT code (8 atoms): 120 s on 16 vCPUs (Intel Xeon).", "melt, quench and vibrations of the glass with PET-MAD, 6 runs (105 atoms): 959 to 2,937 s each on 4 vCPUs (AMD EPYC, Intel Xeon).", "r²SCAN relaxation of the glass in our DFT code, 6 runs (105 atoms): 75 to 466 s each on 16 vCPUs (AMD EPYC, Intel Xeon).", "levels of the glass in our DFT code, once with HSE06 and twice with dielectric-dependent PBE0, 6 runs (105 atoms): 253 to 497 s each on 16 vCPUs (AMD EPYC).", "melt and quench of the insulator on the channel with PET-MAD, 10 runs (224 atoms): 526 to 924 s each on 16 vCPUs (Intel Xeon).", "r²SCAN relaxation of the stack in our DFT code, 10 runs (224 atoms): 149 to 356 s each on 16 vCPUs (AMD EPYC)."]}